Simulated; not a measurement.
{"formula": "ZnS", "space_group": "P3m1", "property": "spin–orbit splittings at the band edges", "method": {"name": "r²SCAN with spin–orbit coupling", "program": "dft", "known_error": "In our tests on 11 semiconductors with no atom heavier than tellurium, r²SCAN's split-off energies were typically 5% under the measured ones (in Carrier and Wei, arXiv:cond-mat/0403409), while its gaps are usually too narrow, and its spin splittings have had only one test against measurement (Sakano et al., arXiv:1205.3005)."}, "notes": ["The bands, and so the gap, were made self-consistent with spin–orbit coupling, with no atom moved.", "The remaining notes are on the crystal's structure and ground state.", "The gap in r²SCAN is typically 20 to 30% too narrow, by our tests."], "structure": {"cell": {"a": 3.811, "c": 56.03}, "sites": [["Zn", "1a", 0, 0, 0], ["Zn", "1a", 0, 0, 0.1112], ["Zn", "1a", 0, 0, 0.2778], ["Zn", "1a", 0, 0, 0.4445], ["Zn", "1a", 0, 0, 0.6111], ["Zn", "1a", 0, 0, 0.7777], ["Zn", "1b", "1/3", "2/3", 0.0556], ["Zn", "1b", "1/3", "2/3", 0.2223], ["Zn", "1b", "1/3", "2/3", 0.3889], ["Zn", "1b", "1/3", "2/3", 0.5556], ["Zn", "1b", "1/3", "2/3", 0.7222], ["Zn", "1b", "1/3", "2/3", 0.8889], ["Zn", "1c", "2/3", "1/3", 0.1667], ["Zn", "1c", "2/3", "1/3", 0.3334], ["Zn", "1c", "2/3", "1/3", 0.5], ["Zn", "1c", "2/3", "1/3", 0.6667], ["Zn", "1c", "2/3", "1/3", 0.8333], ["Zn", "1c", "2/3", "1/3", 0.9445], ["S", "1a", 0, 0, 0.0416], ["S", "1a", 0, 0, 0.1529], ["S", "1a", 0, 0, 0.3195], ["S", "1a", 0, 0, 0.4861], ["S", "1a", 0, 0, 0.6528], ["S", "1a", 0, 0, 0.8194], ["S", "1b", "1/3", "2/3", 0.0973], ["S", "1b", "1/3", "2/3", 0.2639], ["S", "1b", "1/3", "2/3", 0.4306], ["S", "1b", "1/3", "2/3", 0.5972], ["S", "1b", "1/3", "2/3", 0.7638], ["S", "1b", "1/3", "2/3", 0.9306], ["S", "1c", "2/3", "1/3", 0.2084], ["S", "1c", "2/3", "1/3", 0.375], ["S", "1c", "2/3", "1/3", 0.5417], ["S", "1c", "2/3", "1/3", 0.7083], ["S", "1c", "2/3", "1/3", 0.8749], ["S", "1c", "2/3", "1/3", 0.9861]], "relaxed_in": "r²SCAN", "starting_structure": "a calculated one from the Materials Project"}, "values": {"r²SCAN_gap_without_the_coupling_eV": 2.71, "r²SCAN_gap_with_the_coupling_eV": 2.69, "valence_top_at": "Γ", "conduction_bottom_at": "Γ", "valence_spin_splitting_meV": 0, "valence_spin_splitting_coefficient_α_eV_Å": "under 0.05", "conduction_spin_splitting_meV": 0, "conduction_spin_splitting_coefficient_α_eV_Å": "under 0.05"}, "measured": ["Measured on ZnS (phase not stated): band gap 3.7 eV (298 K).", "Measured on ZnS (zincblende, F-43m): band gap 3.8 eV (direct).", "Measured on ZnS (phase not stated): band gap 3.7 eV (bulk)."], "ground_state": {"method": "r²SCAN", "program": "dft", "energy_above_hull_meV_per_atom": 0, "magnetic_order": "none"}, "notes_on_the_results": {"notes": ["Without the coupling, the conduction edge at Γ has three levels within 231 meV. With it, the second pair of levels there lies 217 meV higher than the first, and the third 231 meV higher. The closest fit to one threefold level has a split-off energy of under 1 meV. That doesn't count as a value, since unrelated levels can fit so small an energy by chance.", "Without the coupling, the valence edge isn't a threefold level that lies clear of the other bands, so it gets no split-off energy.", "Spins at the valence edge: the band's two branches lie within 1 meV of each other. Near Γ they have no splitting that is linear in k, or one with a coefficient under 0.05 eV Å. The fit gives about 0.017, which is too small to be resolved here.", "Spins at the conduction edge: the band's two branches lie within 1 meV of each other. Near Γ they have no splitting that is linear in k, or one with a coefficient under 0.05 eV Å."]}, "run_times": {"this_property": ["r²SCAN+SOC single point with band energies (36 atoms, 36 k-points, with a search for the band edges over many further k-points): 2.6 min on 16 vCPUs (AMD EPYC)."]}}